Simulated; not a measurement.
{"formula": "Cs3Fe2S4", "space_group": "Pnma", "property": "electric field gradients and quadrupole couplings", "method": {"name": "r²SCAN+rVV10", "program": "dft", "known_error": "In our tests on 74 crystals, none a known magnet or with a U, 83 quadrupole couplings lay typically 10% from the measured ones, but small ones can be far off, and in four salts with nearly degenerate d orbitals Fe's Mössbauer splittings were mostly 1.6 to 3 times too large."}, "notes": ["The gradients are for atoms at rest. Vzz is the tensor's principal value of largest size. A coupling is the size of eQVzz/h, for the isotope's tabulated quadrupole moment Q (Stone, IAEA, INDC(NDS)-0833, 2021). A site's number counts its element's sites in the structure's order.", "The gradients are those of the magnetic state, whose order, uneven filling of the orbitals or slight distortion can give a site a gradient or an asymmetry that the structure's symmetry forbids. Where it makes a site's atoms differ, the largest is given. An NQR line leaves out the hyperfine field of that order, which would split it.", "The remaining notes are on the crystal's structure and ground state.", "Without a U, the gap in r²SCAN+rVV10 of a compound with moments on an open d shell can be several times too narrow.", "r²SCAN+rVV10 can choose the wrong magnetic order, or give one to a crystal that really has none."], "caution": "Some of these results are doubtful; see the notes after them.", "structure": {"cell": {"a": 7.499, "b": 10.987, "c": 12.93}, "sites": [["Cs", "4c", 0.0113, 0.25, 0.0561], ["Cs", "8d", 0.1045, 0.0294, 0.7868], ["Fe", "8d", 0.0097, 0.6285, 0.5074], ["S", "4c", 0.0431, 0.25, 0.3498], ["S", "4c", 0.3981, 0.25, 0.8719], ["S", "8d", 0.2299, 0.0133, 0.5363]], "relaxed_in": "r²SCAN+rVV10", "starting_structure": "a calculated one from the Materials Project"}, "values": {"sites": {"Cs1": {"Vzz_1e21_V_per_m2": -8.09, "asymmetry": 0.91, "isotope": "133Cs", "quadrupole_coupling_size_MHz": 0.671, "highest_NQR_line_MHz": 0.131}, "Cs2": {"Vzz_1e21_V_per_m2": -10.2, "asymmetry": 0.63, "isotope": "133Cs", "quadrupole_coupling_size_MHz": 0.843, "highest_NQR_line_MHz": 0.173}, "Fe": {"Vzz_1e21_V_per_m2": 8.46, "asymmetry": 0.16}, "S1": {"Vzz_1e21_V_per_m2": -2.15, "asymmetry": 0.73, "Vzz_axis": "at 87° to its shortest bond (to Fe)", "isotope": "33S", "quadrupole_coupling_size_MHz": 3.61, "highest_NQR_line_MHz": 1.96}, "S2": {"Vzz_1e21_V_per_m2": 2.41, "asymmetry": 0.79, "Vzz_axis": "at 35° to its shortest bond (to Fe)", "isotope": "33S", "quadrupole_coupling_size_MHz": 4.05, "highest_NQR_line_MHz": 2.22}, "S3": {"Vzz_1e21_V_per_m2": -4.88, "asymmetry": 0.16, "Vzz_axis": "at 88° to its shortest bond (to Fe)", "isotope": "33S", "quadrupole_coupling_size_MHz": 8.18, "highest_NQR_line_MHz": 4.11}}}, "ground_state": {"method": "r²SCAN+rVV10", "program": "dft", "energy_above_hull_meV_per_atom": 0, "magnetic_order": "antiferromagnetic"}, "notes_on_the_results": {"notes": ["By Löwdin's projections, S1's p orbital along the axis of Vzz holds 1.66 electrons, and the two across it 1.60 each on average; S2's p orbital along the axis of Vzz holds 1.59 electrons, and the two across it 1.62 each on average; S3's p orbital along the axis of Vzz holds 1.66 electrons, and the two across it 1.58 each on average. These counts move charge from anions to cations, so they compare only between sites with like neighbours, and to about 0.03 electron. In our tests an imbalance of under 0.2 electron followed the gradient poorly.", "Where the asymmetry is near 1, Vzz's sign and axis say little."]}, "run_times": {"this_property": ["r²SCAN+rVV10 single point with electric field gradients (36 atoms, 54 k-points, spin-polarised): 3.0 min on 16 vCPUs (AMD EPYC).", "r²SCAN+rVV10 single point (36 atoms, 54 k-points, spin-polarised): 3.8 min on 16 vCPUs (AMD EPYC).", "Together these used 1.8 vCPU-hours."]}}